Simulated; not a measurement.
{"formula": "FeCr2S4", "space_group": "Fd-3m", "property": "relaxed structure and formation energy", "method": {"name": "r²SCAN", "program": "dft", "known_error": "On compounds other than oxides and halides in our tests, it missed measured formation enthalpies by 0.06 eV per atom and volumes by 1.6% on average. Its competing phases and elements may have used any of our builds. Put on one zero, their energies agreed within 0.13 meV per atom in nine of ten, but about one magnetic run in fifty ended in another state."}, "notes": ["A learned potential took the relaxation's first steps, and DFT finished it. No distortion of lower symmetry was looked for, except any that an order of spins or orbitals brings, so the crystal may be unstable against one.", "In our tests the cohesive energies of 22 transition metals missed by 0.4 eV per atom on average, and a compound carries its elements' errors in proportion.", "r²SCAN's large moments can open a gap in a chalcogenide or pnictide of Fe, Co or Ni that is really a metal, as FeSe is, though a real gap may also be over twice as wide.", "r²SCAN can choose the wrong magnetic order, or give one to a crystal that really has none."], "structure": {"origin_choice": 2, "cell": {"a": 9.972}, "sites": [["Fe", "8a", 0.125, 0.125, 0.125], ["Cr", "16d", 0.5, 0.5, 0.5], ["S", "32e", 0.2589, 0.2589, 0.2589]], "relaxed_in": "r²SCAN", "before_relaxation": {"source": "a measured one from the Crystallography Open Database", "space_group": "Fd-3m", "origin_choice": 2, "cell": {"a": 9.998}, "sites": [["Fe", "8a", 0.125, 0.125, 0.125], ["Cr", "16d", 0.5, 0.5, 0.5], ["S", "32e", 0.258, 0.258, 0.258]]}}, "values": {"formation_energy_eV_per_atom": -0.936, "cohesive_energy_eV_per_atom": 4.29, "band_gap_eV": 0.27, "gap_is_direct": false, "least_direct_gap_eV": 0.36, "density_g_per_cm3": 3.86, "volume_Å3_per_atom": 17.71, "magnetic_order": "ferrimagnetic", "kind_of_order_is_decided_in_this_method": true, "net_moment_μB_per_formula_unit": 2.0, "dimensions_of_bonding": 3, "is_polar": false, "nearest_neighbours_Å": {"Fe–S": 2.31, "Cr–S": 2.41}, "neighbours": {"Fe": "4 S at 2.31 Å [FeS₄ tetrahedron]", "Cr": "6 S at 2.41 Å [CrS₆ octahedron, angles 86 to 94°]", "S": "1 Fe at 2.31 Å and 3 Cr at 2.41 Å"}, "shortest_distances_of_other_pairs_Å": {"Cr–Cr": 3.53}}, "measured": ["Measured at an unlisted temperature: a = 9.998 Å (Riedel et al., Journal of Solid State Chemistry, 1981; COD 9012149). The relaxed volume is 0.8% smaller. In the measured cell, the relaxed fractional coordinates put every atom within 0.02 Å of its measured place.", "The measured enthalpy of formation is −0.723 eV per atom, at 298 K, by galvanic cell measurements, taken here to be of the form with space group Fd-3m (Osadchii et al., Geophysical Research Abstracts, 2014).", "The measured magnetic order is ferrimagnetic, with the Fe and Cr moments antiparallel, at 4 K, by neutron diffraction, on a powder (Bertinshaw et al., arXiv:1309.2140, 2013).", "The measured net moment is 1.88 μB per formula unit, at 4.2 K, by magnetometry, on a single crystal (Tsurkan et al., arXiv:cond-mat/0407026, 2004).", "The measured ordered moment of its Cr atoms is 2.64 μB, at 4 K, by neutron diffraction, on a powder (Bertinshaw et al., arXiv:1309.2140, 2013).", "Another published value of the ordered moment of its Cr atoms is 2.9 μB, at 4.2 K, by neutron diffraction, on a powder (quoted by Tsurkan et al., Physical Review B, 2010).", "The measured ordered moment of its Fe atoms is 3.69 μB, at 4 K, by neutron diffraction, on a powder (Bertinshaw et al., arXiv:1309.2140, 2013).", "Another published value of the ordered moment of its Fe atoms is 4.2 μB, at 4.2 K, by neutron diffraction, on a powder (quoted by Tsurkan et al., Physical Review B, 2010).", "The measured Curie temperature is 167 K, by magnetometry, on a single crystal and a polycrystal (Tsurkan et al., arXiv:cond-mat/0407026, 2004).", "The measured electronic permittivity is 11.5, from 5 to 300 K, by infrared spectroscopy, on a single crystal (Rudolf et al., arXiv:cond-mat/0506052, 2005).", "A measured enthalpy of formation is usually for about 298 K, and from the elements in their standard states. It includes zero-point motion and the heat that the compound and its elements take up from 0 K, which a calculated formation energy leaves out.", "A real order can be non-collinear, or repeat over a longer distance than any of the few arrangements that are calculated.", "A measured moment includes the orbital part, which a calculation without spin–orbit coupling leaves out.", "An ordered moment that is measured by neutrons includes the orbital part, and in an antiferromagnet is lowered by zero-point fluctuations of the spins, while a calculated one is the spin within a sphere.", "Measured: density 3.81 g/cm³ (daubreelite, spinel).", "Measured: density 3.866 g/cm³ (daubréelite, X-ray density).", "Measured: formation enthalpy -488 kJ/mol (at 298 K, by galvanic cell measurements).", "Measured: formation enthalpy -566.8 kJ/mol (daubreelite, 298.15 K).", "Measured: formation enthalpy -488.4 kJ/mol (powder, 298.15 K, solid-state galvanic cell EMF).", "Measured: net moment 0.269 μB/atom (at 4.2 K, by magnetometry, on a single crystal).", "Measured: saturation moment per atom 0.2686 μB (normal spinel, single crystal, 4.2 K, SQUID magnetometry).", "Measured: saturation moment per atom 0.227 μB (spinel).", "Measured: volume 17.85 Å³/atom (diffraction)."], "notes_on_the_results": {"notes": ["The formation energy is relative to ferromagnetic bcc Fe, antiferromagnetic bcc Cr and orthorhombic S₈.", "No energy above the hull was calculated in this method.", "The band gap is indirect, from a point near k = (0.75, 0.25, 0) to a point near k = (0.32, 0, 0). Both edges of the gap belong to the majority spin. The least direct gap within one spin lies at a point near k = (0.74, 0.26, 0). Here k is in the reciprocal axes of the conventional cell.", "The d electrons can settle in several states here, and a plain start needn't reach the lowest. So after a first relaxation and search of the magnetic orders, the DFT code searched for it, on coarse settings and with no symmetry imposed. The r²SCAN structure and order were then found again, starting from that search's orbitals, which may have less symmetry than the structure that is given. A lower state may still exist, as in a larger cell. Each search of the orbitals was also tried with a negligible U, of 10⁻⁶ eV, which can change where it ends. The crystal isn't compared with competing phases, since their orbitals weren't searched in that way."]}, "run_times": {"relaxation_and_ground_state": ["r²SCAN single point, 13 runs (14 atoms, spin-polarised): from 10 s (4×4×4 k-mesh, light settings) to 5.4 min (75 k-points) on 4 vCPUs, summing to 12 min.", "r²SCAN single point, 4 runs (14 atoms, spin-polarised): from 9 s to 16 s (both of those: 6×6×6 k-mesh, light settings) on 16 vCPUs (AMD EPYC), summing to 49 s.", "r²SCAN single point, 14 runs: from 17 s (14 atoms, 75 k-points, light settings) to 31 min (28 atoms, 32 k-points, spin-polarised, light settings) on 8 vCPUs (Intel Xeon), summing to 52 min.", "r²SCAN relaxation, 2 runs (14 atoms, 6×6×6 k-mesh, spin-polarised): 23 s (4 steps) and 37 s (5 steps) on 16 vCPUs (AMD EPYC).", "r²SCAN relaxation, 2 runs (14 atoms, spin-polarised): 3.3 min (144 k-points, 2 steps) and 6.6 min (75 k-points, 9 steps) on 8 vCPUs (Intel Xeon).", "r²SCAN relaxation, 2 runs (14 atoms, spin-polarised): 3.1 min (200 k-points, 2 steps) and 5.7 min (75 k-points, 8 steps) on 4 vCPUs (Intel Xeon).", "r²SCAN single point, 7 runs (14 atoms, light settings): from 7 s (6×6×6 k-mesh) to 28 s (4×4×4 k-mesh, spin-polarised) on 4 vCPUs (AMD EPYC), summing to 2.2 min.", "r²SCAN single point, 4 runs (spin-polarised): from 12 s (14 atoms, 6×6×6 k-mesh, light settings) to 60 s (28 atoms, 216 k-points) on 16 vCPUs (AMD EPYC), summing to 1.9 min.", "r²SCAN relaxation, 3 runs (spin-polarised, 5 steps): from 14 s (14 atoms, 75 k-points) to 40 s (28 atoms, 36 k-points) on 16 vCPUs (AMD EPYC), summing to 72 s.", "r²SCAN search for the lowest filling of the orbitals, 2 runs (14 atoms, 2×2×2 k-mesh, spin-polarised, light settings): 23 to 33 s each on 8 vCPUs (Intel Xeon).", "r²SCAN search for the lowest filling of the orbitals, 4 runs (14 atoms, 2×2×2 k-mesh, spin-polarised, light settings): 44 s to 2.2 min each on 4 vCPUs (Intel Xeon), summing to 5.9 min.", "r²SCAN single point with band energies, 2 runs (14 atoms, 200 k-points, spin-polarised): 4.6 min (bands at 24 k-points) and 4.7 min (bands at 61 k-points) on 4 vCPUs (Intel Xeon).", "Together these used 12 vCPU-hours."]}}